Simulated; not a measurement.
{"step": "cyclo[CCCHCHCH]* → CCHCHCHC*", "face": "Rh(100)", "about": "Part of a network of reactions for the thermal atomic layer deposition of Rh on itself. The slab was cut from the crystal at rev-vdW-DF2's lattice (a = 3.811 Å), and is 7.6 Å thick, with its lowest 60% of atoms held. In rev-vdW-DF2 its surface energy is 14% above that of the lowest face that was tried, (111). In rev-vdW-DF2's tests of this slab with Cl, CO and an adatom, a finer k-mesh than the energies' moved an energy of adsorption by up to 0.01 eV (0.6%), a wider cell (where the site was the same) by 0.007 eV (0.4%), and more held layers by 0.02 eV (1.1%), where the percentages are of those energies' mean size.", "method": "Plane-wave PAW DFT in our DFT code. rev-vdW-DF2 made the structures and vibrations, from starts that learned potentials proposed, and r²SCAN+rVV10, optB88-vdW and RPBE are single points on those structures. optB88-vdW is close kin to rev-vdW-DF2, so their agreement shows little, and RPBE has no dispersion, so it binds large fragments too weakly. A star marks what is adsorbed. Each fragment is alone in its cell on a clean face, where a film that grows is crowded and rough. Energies are electronic, with no zero-point energy unless they say so. The slab is Rh80, with its lowest 48 atoms held, in a cell of 1.16 nm² by 25 Å, with a dipole correction. Its k-mesh is 2×2 shifted for structures and 3×3 for energies, which are extrapolated from a Gaussian smearing of 0.2 eV. Each energy had a search for lower electronic states. rev-vdW-DF2's also tested for a magnet, and the other methods have spin only where it found one. Wavenumbers are with the slab held still, so by the reduced mass the stretch of a bond to one of its atoms is too low, by up to about half where that atom is much the lighter. Reactants and products are each at their lowest found, and apart, from runs that aren't among those timed here. Atoms count as bonded within 1.22 times the sum of their covalent radii plus 0.1 Å, and hollows of different stacking aren't told apart.", "search": "The learned potential PET-MAD began 18 scans and 40 guesses with the bonds half made, and refined the lowest, which it also tried at 24 other places. Another learned potential climbed from 32 copies of the lowest tops. DFT tried 4 of the lowest paths, and a lower one may exist. Moves between sites and conformers are taken to be faster than the step. One calculator jumped between all these structures, which is the likely cause of any warning on its trajectory's energy.", "known_errors": ["Against 15 barriers of small molecules on Ru, Rh, Ir and NiAl, derived from measurements (three are those of functionals that match molecular beams, one of them RPBE), the mean absolute error was 0.41 eV (46% of the mean size) in rev-vdW-DF2, 0.50 (55%) in r²SCAN+rVV10, 0.35 (39%) in optB88-vdW and 0.16 (18%) in RPBE. On average rev-vdW-DF2 put the 7 from the gas 0.56 eV (77%) too low, the 5 splittings on the surface 0.29 eV (31%) too low and the 3 recombinations 0.28 eV (22%) too high. In rev-vdW-DF2, 29 differences between them of over 0.2 eV (0.87 on average) were 58% off, and 86% had the right sign. So rev-vdW-DF2 missed our pass mark (0.2 eV and 25%, with differences under 50% off and 85% right in sign). RPBE met it. Trends between faces are barely tested. No measured case had a halogen, a precursor or a large ligand, or was on Mo or a silicide.", "A random 162 steps were searched again on PET-MAD alone, about three times as hard and from another seed. In rev-vdW-DF2 its top was over 0.1 eV lower (about 14% of a typical barrier) in 24, and that much higher in 11. Only 10 of the lower ones were converged saddles that lead to the products, and those were at most 0.5 eV lower.", "As a test of the program alone, VASP made r²SCAN+rVV10 single points on the same structures for 1099 steps of smaller fragments without spin. Its barriers differed from our DFT code's by a mean 0.004 eV (0.6% of their mean size), and by at most 0.03."], "outcome": "The top is a saddle that was converged on DFT's forces, with a negative curvature along its mode. DFT relaxations from its two sides gave the structures before and after it. Those could stop at 0.05 eV/Å, so either may be a shelf and no true minimum.", "top_above_the_reactants_eV": {"rev-vdW-DF2": 0.91, "r²SCAN+rVV10": 0.99, "optB88-vdW": 0.83, "RPBE": 0.69, "range": "0.30 eV, 35% of their mean size (0.16 eV without RPBE)"}, "reaction_energy_eV": {"rev-vdW-DF2": -0.73, "r²SCAN+rVV10": -0.91, "optB88-vdW": -0.63, "RPBE": -0.59, "range": "0.32 eV, 45% of their mean size (0.28 eV without RPBE)", "signs": "agree"}, "rates": {"about": "By transition-state theory, at kT/h over the highest in free energy of the top and the two sides, with no tunnelling, diffusion or count of equivalent paths. Where two fragments meet, a constant is per site, and is to be multiplied by both coverages. The adsorbate's atoms vibrate harmonically on a rigid slab, with imaginary modes and those under 50 cm⁻¹ raised to that, which understates the entropy of what is loosely bound.", "°C": [200, 300, 400], "forward": {"rev-vdW-DF2_zero_point_change_to_the_top_eV": -0.08, "rev-vdW-DF2_prefactor_over_the_top_at_300_°C_per_s": "7.0e+13", "log10_rate_constant_per_s": {"rev-vdW-DF2": [4.8, 6.5, 7.7], "r²SCAN+rVV10": [4.0, 5.8, 7.1], "optB88-vdW": [5.7, 7.2, 8.2], "RPBE": [7.2, 8.5, 9.3], "range": [3.2, 2.7, 2.2], "range_without_RPBE": [1.7, 1.4, 1.1]}}, "backward": {"rev-vdW-DF2_zero_point_change_to_the_top_eV": -0.01, "rev-vdW-DF2_prefactor_over_the_top_at_300_°C_per_s": "3.4e+13", "log10_rate_constant_per_s": {"rev-vdW-DF2": [-3.9, -0.8, 1.3], "r²SCAN+rVV10": [-6.6, -3.0, -0.5], "optB88-vdW": [-2.0, 0.8, 2.7], "RPBE": [0.0, 2.4, 4.1], "range": [6.6, 5.4, 4.6], "range_without_RPBE": [4.6, 3.8, 3.2]}}}, "in_rev-vdW-DF2": {"apart": {"cyclo[CCCHCHCH]*": "C to 2 Rh (×2); C to 1 Rh (×2)", "CCHCHCHC*": "C to 4 Rh (×2); C to 2 Rh (×2); C to 1 Rh"}, "along_the_path": {"before": {"eV_against_the_top_on_the_structures_mesh": -0.79, "parting_C1–C2_Å": 1.48, "bonded": "C to 2 Rh (×2)"}, "top": {"eV_against_the_top_on_the_structures_mesh": 0.0, "parting_C1–C2_Å": 2.07, "bonded": "C to 2 Rh (×2)"}, "after": {"eV_against_the_top_on_the_structures_mesh": -0.26, "parting_C1–C2_Å": 2.75, "bonded": "C to 2 Rh (×2)"}}, "at_the_top": {"bonds_to_the_slab_Å": {"C1–Rh(s)": [1.95, 1.96], "C2–Rh(s)": [1.95, 1.96]}, "own_bonds_Å": {"C2–C3": 1.41, "C3–H4": 1.09, "C3–C5": 1.4, "C5–H6": 1.09, "C1–C7": 1.41, "C5–C7": 1.4, "C7–H8": 1.09}, "bader_charge_e": -0.4, "bader_charges_e": {"C1": -0.29, "C2": -0.29, "C3": -0.01, "H4": 0.07, "C5": 0.01, "H6": 0.05, "C7": -0.01, "H8": 0.07}, "work_function_eV": {"clean": 5.37, "with_it": 4.74}, "d_band_centre_of_the_bonded_atoms_when_clean_eV": -1.69, "largest_move_of_a_slab_atom_Å": 0.12, "wavenumbers_cm-1": "461i 41 72 164 231 320 386 476 526 661 693 744 764 899 1047 1077 1117 1166 1266 1409 1423 3076 3081 3113", "structure_Å": "C1 0.00 0.00 1.45; C2 2.07 0.00 1.45; C3 2.21 -0.01 2.85; H4 3.21 -0.01 3.29; C5 1.03 -0.02 3.60; H6 1.03 -0.03 4.69; C7 -0.14 -0.01 2.85; H8 -1.14 -0.02 3.29; Rh(s) -0.35 -1.38 0.11; Rh(s) -0.35 1.38 0.11; Rh(s) 2.41 -1.38 0.11; Rh(s) 2.41 1.38 0.11"}}, "run_times": ["a search for a fragment's poses with the learned potential PET-MAD (88 atoms): 681 s on 16 vCPUs (Intel Xeon).", "a search for a step's saddles with the learned potential PET-MAD (88 atoms): 829 s on 16 vCPUs (AMD EPYC).", "rev-vdW-DF2 search for a saddle and its ends in our DFT code, with the learned potential PET-MAD choosing the steps, 2 runs (88 atoms): 1,049 to 1,103 s each on 16 vCPUs (AMD EPYC, Intel Xeon).", "rev-vdW-DF2 relaxation of a slab in our DFT code (80 atoms): 67 s on 16 vCPUs (Intel Xeon).", "rev-vdW-DF2 single point on a slab in our DFT code, with a search for lower electronic states, 3 runs (80 to 88 atoms): 36 to 1,296 s each on 16 vCPUs (AMD EPYC, Intel Xeon).", "r²SCAN+rVV10 single point on a slab in our DFT code, with a search for lower electronic states, 2 runs (80 to 88 atoms): 157 to 487 s each on 16 vCPUs (AMD EPYC, Intel Xeon).", "optB88-vdW single point on a slab in our DFT code, with a search for lower electronic states, 2 runs (80 to 88 atoms): 72 to 129 s each on 16 vCPUs (AMD EPYC, Intel Xeon).", "RPBE single point on a slab in our DFT code, with a search for lower electronic states, 2 runs (80 to 88 atoms): 79 to 153 s each on 16 vCPUs (AMD EPYC, Intel Xeon).", "searches for saddles and their ends with a learned potential, and not DFT (88 atoms): 28 s on one shared H100.", "rev-vdW-DF2 force constants of an adsorbate by finite differences in our DFT code, 2 runs (88 atoms): 564 to 635 s each on 16 vCPUs (AMD EPYC)."]}